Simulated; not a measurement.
{"formula": "CuMgAuO4", "space_group": "Imma", "property": "Mössbauer parameters", "of": {"nucleus": "197Au"}, "method": {"name": "r²SCAN", "program": "dft", "known_error": "Those of linear gold(I) were 11 to 38% too small, and those of square-planar gold(III) up to 1.9 mm/s off, most of all where the measured one is near zero."}, "notes": ["Spin–orbit coupling is left out, which can move the gradients at and beside Au. In our tests it moved some heavy elements' by next to nothing, and Bi's in Bi₂Se₃ by over half.", "The remaining notes are on the crystal's structure and ground state.", "r²SCAN+U puts Cu's and Ag's filled d levels too high, so such a compound's gap is typically 0.8 to 1.5 eV too narrow, and can close."], "values": {"sites": {"Au": {"isomer_shift_mm_per_s": null, "quadrupole_splitting_mm_per_s": -1.27, "Vzz_1e21_V_per_m2": -12.0, "asymmetry": 0.13, "Vzz_axis": "at 46° to its shortest bond (to O)"}}}, "structure": {"cell": {"a": 5.461, "b": 5.792, "c": 11.777}, "sites": [["Cu", "4c", 0.25, 0.25, 0.25], ["Mg", "4e", 0, 0.25, 0.6431], ["Au", "4a", 0, 0, 0], ["O", "8h", 0, 0.0393, 0.2643], ["O", "8i", 0.2376, 0.25, 0.9677]], "relaxed_in": "r²SCAN+U (U = 3 eV on Cu)", "starting_structure": "a calculated one from the Alexandria database"}, "ground_state": {"method": "r²SCAN+U", "program": "dft", "energy_above_hull_meV_per_atom": 122, "magnetic_order": "none"}, "notes_on_the_results": {"notes": ["The parameters are for atoms at rest. Velocities are for the γ ray of 77.3 keV. They are calculated without the U, on the structure that r²SCAN+U gave. The splitting has the sign of eQVzz, for the ground level's tabulated quadrupole moment Q of +547 mb (Stone, IAEA, INDC(NDS)-0833, 2021).", "At Au the isomer shift comes out as +1.66 mm/s.", "By Löwdin's projections in the DFT code, Au's d orbitals hold 8.96 electrons, and dxy + dx²−y² − (dxz + dyz)/2 − dz² is +0.25, with z along the axis of Vzz. These counts move charge from anions to cations, so they compare only between sites with like neighbours, and to about 0.03 electron. A positive imbalance makes Vzz more positive, but uneven p orbitals, which aren't counted, often outweigh it.", "The isomer shift is against a source in Pt, from the density at the nucleus by a straight line that is fitted to the measured shifts of 12 sites. It misses those by nearly a fifth of their range, so the shift isn't given as a value."]}, "run_times": {"this_property": ["r²SCAN single point with electric field gradients (14 atoms, 200 k-points): 33 s on 4 vCPUs (Intel Xeon).", "r²SCAN single point, 2 runs (14 atoms): 7 s (48 k-points) and 11 s (200 k-points) on 4 vCPUs (AMD EPYC).", "r²SCAN single point (14 atoms, 200 k-points): 15 s on 4 vCPUs (AMD EPYC).", "Together these used 4.4 vCPU-minutes."]}}